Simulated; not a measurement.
{"layers_of": "PF3", "formula": "PF3", "series": "Only the coverage changes.", "face": "NiSi(111)", "about": "Part of a network of reactions for the thermal atomic layer deposition of NiSi on itself. The slab was cut from the crystal at rev-vdW-DF2's lattice (a = 5.156, b = 3.364, c = 5.600 Å), and is 8.2 Å thick, with its lowest 57% of atoms held and Ni and Si outermost. In rev-vdW-DF2 it had the lowest surface energy, by only 1 to 3%, of 39 endings of 9 low-index faces that aren't polar, each in its smallest cell, at chemical potentials midway between those of the film's equilibria with its two neighbouring solids. In rev-vdW-DF2's tests of this slab with Cl, CO and an adatom, a finer k-mesh than the energies' moved an energy of adsorption by up to 0.01 eV (0.8%), a wider cell (where the site was the same) by 0.009 eV (0.7%), and more held layers by 0.03 eV (2.3%), where the percentages are of those energies' mean size.", "method": "Plane-wave PAW DFT in our DFT code. rev-vdW-DF2 made the structures and vibrations, from starts that learned potentials proposed, and r²SCAN+rVV10, optB88-vdW and RPBE are single points on those structures. optB88-vdW is close kin to rev-vdW-DF2, so their agreement shows little. RPBE has no dispersion, so it binds large fragments too weakly, to the slab and to each other. A star marks what is adsorbed. Energies are electronic, with no zero-point energy unless they say so. PET-MAD ran with D3 dispersion. The slab is Ni42Si48, with its lowest 51 atoms held, in a cell of 1.16 nm² by 25 Å, with a dipole correction. Its k-mesh is 2×2 shifted for structures and 3×3 shifted for energies, which are extrapolated from a Gaussian smearing of 0.2 eV. Each energy had a search for lower electronic states. rev-vdW-DF2's also tested for a magnet, and the other methods have spin only where it found one. Each layer is the lowest that was found with every copy whole and touching the slab, and with no atom of the slab over about 1.8 Å from its site. It has to repeat with the cell, so an order that doesn't fit is missed. Copies may not come within bonding distance, of about 1.25 single bonds, except by metal, Si or B atoms, or as bare P. Nothing here tests a layer against breaking up, or against a compound of the film.", "known_errors": ["Against 9 binding energies of H, O and small molecules on Ru, Rh and Ir, derived from measurements, the mean absolute error was 0.33 eV (29% of the mean size) in rev-vdW-DF2, 0.49 (43%) in r²SCAN+rVV10, 0.33 (29%) in optB88-vdW and 0.29 (25%) in RPBE. In rev-vdW-DF2, all of them were too strong. RPBE's error is mostly that of NH₃ and two alkanes, which it binds too weakly or not at all. In rev-vdW-DF2, 7 differences between them of over 0.2 eV (0.61 on average) were 25% off, and 100% had the right sign. So rev-vdW-DF2 missed our pass mark (0.2 eV and 25%, with differences under 50% off and 85% right in sign). Trends between faces are barely tested. No measured case had a halogen, a precursor or a large ligand, or was on Mo or a compound.", "Against the 7 densest layers seen in vacuum on Ru and Rh, the mean absolute error was 0.10 of a layer (17% of the mean size) in rev-vdW-DF2, 0.14 (23%) in r²SCAN+rVV10, 0.10 (17%) in optB88-vdW and 0.08 (14%) in RPBE. Ours end where one more molecule binds by under 30 kT, partly at assumed temperatures, and Cl's and Br's were 56% and 31% too dense in rev-vdW-DF2, though slow sticking may limit the measured ones. Against 2 measured falls of binding with coverage on Ru, the mean absolute error was 0.18 eV (41% of the mean size) in rev-vdW-DF2, 0.15 (34%) in r²SCAN+rVV10, 0.18 (40%) in optB88-vdW and 0.07 (16%) in RPBE. So rev-vdW-DF2 met our pass mark (20% in the layers, and 0.2 eV and 50% in the falls). No measured case was of a large ligand, or on Mo or a compound.", "For 42 random fragments and faces, a search twice as long from another seed differed by 0.010 eV a copy on average over 216 counts (4% of their mean change with coverage), and 0.24 at worst, where no atom of the slab had moved by over 0.8 Å. Where one had, it was 0.037 eV a copy on average over 69 counts (11% of their mean change with coverage), and 0.23 at worst.", "In 54 random cases with no spin in the narrower cells, VASP's r²SCAN+rVV10 gave the changes in a copy's mean energy with coverage within 0.011 eV of this program's on average (2.4% of their mean size), and 0.05 eV at worst."], "search": "At each count the learned potential PET-MAD began 80 to 96 relaxations, of ordered and random arrangements and of changes to the lowest. Another learned potential also ranked the lowest, with short anneals. DFT relaxed up to 5 of each count, and a lower one may exist.", "reaction": "PF3(g) → PF3*", "how_to_read": "A further copy's energy is the mean for those added since the row before. Structures have z from the clean slab's highest atom. Only the last listed copy vibrates, with everything else still, and it needn't be a typical one.", "clean_face_in_rev-vdW-DF2": {"sides_Å": [[12.21, 0.0], [-3.64, 9.48]], "repeats_of_its_smallest_cell": 3, "work_function_eV": 4.92, "highest_atoms_Å": "Ni -0.80 9.46 -1.69; Ni 4.48 6.30 -1.69; Ni 9.76 3.14 -1.69; Ni 3.29 2.61 -1.37; Ni 4.93 8.94 -1.37; Ni -2.00 5.78 -1.37; Si 1.27 3.45 -0.60; Si 6.56 0.29 -0.60; Si 8.20 6.61 -0.60; Ni 5.72 2.53 -0.51; Ni 7.36 8.85 -0.51; Ni 0.44 5.69 -0.52; Si 0.93 0.04 -0.30; Si 2.57 6.36 -0.30; Si 7.86 3.20 -0.30; Si 4.21 4.40 -0.20; Si 9.50 1.24 -0.20; Si -1.07 7.57 -0.20; Ni 1.14 8.19 -0.25; Ni 6.43 5.03 -0.25; Ni -0.50 1.86 -0.25; Si 4.20 0.91 0.00; Si 5.84 7.23 0.00; Si -1.08 4.07 0.00"}, "layers": [{"copies": 1, "per_nm²": 0.9, "each_further_copy_eV": {"rev-vdW-DF2": -0.84, "r²SCAN+rVV10": -1.15, "optB88-vdW": -0.81, "RPBE": -0.3, "range": "0.85 eV, 110% of their mean size (0.34 eV without RPBE)", "signs": "agree"}, "in_rev-vdW-DF2": {"copies_by_their_bonds": {"P to 1 Ni": 1}, "bonds_to_the_slab_Å": {"P–Ni": "2.10"}, "mean_bader_charge_e": -0.03, "work_function_eV": 4.95, "largest_move_of_a_slab_atom_Å": 0.21, "the_last_copy's_wavenumbers_cm-1": "30 35 46 176 181 188 342 346 480 811 818 824", "structure_Å": "F 2.35 9.04 2.77; P 1.18 8.25 2.06; F 1.34 6.88 2.83; F -0.02 8.83 2.91"}}, {"copies": 2, "per_nm²": 1.7, "each_further_copy_eV": {"rev-vdW-DF2": -0.81, "r²SCAN+rVV10": -1.09, "optB88-vdW": -0.79, "RPBE": -0.25, "range": "0.84 eV, 114% of their mean size (0.30 eV without RPBE)", "signs": "agree"}, "mean_of_all_copies_eV": {"rev-vdW-DF2": -0.82, "r²SCAN+rVV10": -1.12, "optB88-vdW": -0.8, "RPBE": -0.27}, "in_rev-vdW-DF2": {"copies_by_their_bonds": {"P to 1 Ni": 2}, "bonds_to_the_slab_Å": {"P–Ni": "2.10 to 2.11"}, "to_the_nearest_other_copy_Å": "4.04", "mean_bader_charge_e": -0.02, "work_function_eV": 4.98, "largest_move_of_a_slab_atom_Å": 0.23, "the_last_copy's_wavenumbers_cm-1": "31 34 46 174 182 187 341 346 479 809 819 825", "structure_Å": "F 6.66 3.75 2.83; P 6.46 5.12 2.06; F 7.62 5.93 2.77; F 5.26 5.66 2.93; F -0.31 0.59 2.84; P -0.48 1.96 2.07; F 0.68 2.76 2.79; F -1.69 2.52 2.91"}}, {"copies": 3, "per_nm²": 2.6, "each_further_copy_eV": {"rev-vdW-DF2": -0.82, "r²SCAN+rVV10": -1.08, "optB88-vdW": -0.82, "RPBE": -0.25, "range": "0.83 eV, 112% of their mean size (0.26 eV without RPBE)", "signs": "agree"}, "mean_of_all_copies_eV": {"rev-vdW-DF2": -0.82, "r²SCAN+rVV10": -1.11, "optB88-vdW": -0.81, "RPBE": -0.27}, "in_rev-vdW-DF2": {"copies_by_their_bonds": {"P to 1 Ni": 3}, "bonds_to_the_slab_Å": {"P–Ni": "2.11"}, "to_the_nearest_other_copy_Å": "4.03", "mean_bader_charge_e": -0.02, "work_function_eV": 5.04, "largest_move_of_a_slab_atom_Å": 0.23, "the_last_copy's_wavenumbers_cm-1": "32 34 48 174 182 188 340 347 478 809 818 824", "structure_Å": "F 1.40 6.96 2.84; P 1.17 8.32 2.07; F 2.30 9.17 2.78; F -0.06 8.84 2.93; F -0.24 0.64 2.84; P -0.47 2.00 2.07; F 0.66 2.85 2.78; F -1.70 2.51 2.93; F 6.68 3.81 2.84; P 6.45 5.16 2.07; F 7.57 6.01 2.78; F 5.22 5.68 2.92"}}, {"copies": 4, "per_nm²": 3.5, "each_further_copy_eV": {"rev-vdW-DF2": -0.57, "r²SCAN+rVV10": -0.84, "optB88-vdW": -0.63, "RPBE": 0.19, "range": "1.03 eV, 185% of their mean size (0.27 eV without RPBE)", "signs": "differ, but only by RPBE's"}, "mean_of_all_copies_eV": {"rev-vdW-DF2": -0.76, "r²SCAN+rVV10": -1.04, "optB88-vdW": -0.76, "RPBE": -0.15}, "in_rev-vdW-DF2": {"copies_by_their_bonds": {"P to 1 Ni": 3, "P to 2 Si": 1}, "bonds_to_the_slab_Å": {"P–Ni": "2.11 to 2.12", "P–Si": "2.50 to 2.52"}, "to_the_nearest_other_copy_Å": "2.78 to 2.92", "mean_bader_charge_e": -0.09, "work_function_eV": 5.28, "largest_move_of_a_slab_atom_Å": 0.38, "the_last_copy_is_bonded": "P to 2 Si", "the_last_copy's_wavenumbers_cm-1": "55 74 89 124 171 185 323 361 461 697 723 790", "structure_Å": "F 2.08 7.10 2.82; P 1.52 8.37 2.07; F 2.63 9.40 2.55; F 0.39 8.76 3.09; F -0.22 0.63 2.79; P -0.55 2.02 2.12; F 0.53 2.89 2.87; F -1.81 2.38 3.00; F 6.61 4.00 2.94; P 6.19 5.26 2.11; F 6.94 6.37 2.93; F 4.76 5.47 2.74; F -2.81 5.09 2.61; P -1.74 6.08 1.91; F -2.35 7.34 2.71; F -0.50 5.84 2.89"}}, {"copies": 5, "per_nm²": 4.3, "each_further_copy_eV": {"rev-vdW-DF2": -0.23, "r²SCAN+rVV10": -0.55, "optB88-vdW": -0.3, "RPBE": 0.59, "range": "1.14 eV, 273% of their mean size (0.32 eV without RPBE)", "signs": "differ, but only by RPBE's"}, "mean_of_all_copies_eV": {"rev-vdW-DF2": -0.65, "r²SCAN+rVV10": -0.94, "optB88-vdW": -0.67, "RPBE": 0.0}, "in_rev-vdW-DF2": {"copies_by_their_bonds": {"P to 1 Ni": 3, "P to 1 Si": 1, "P to 2 Si": 1}, "bonds_to_the_slab_Å": {"P–Ni": "2.11 to 2.12", "P–Si": "2.37 to 2.55"}, "to_the_nearest_other_copy_Å": "2.76 to 2.97", "mean_bader_charge_e": -0.11, "work_function_eV": 5.11, "largest_move_of_a_slab_atom_Å": 0.36, "the_last_copy_is_bonded": "P to 2 Si", "the_last_copy's_wavenumbers_cm-1": "63 83 85 119 162 186 326 353 457 679 711 789", "structure_Å": "F -0.16 8.82 2.94; P 1.14 8.48 2.11; F 1.66 7.28 2.98; F 2.08 9.60 2.74; F 0.39 0.84 2.77; P -0.31 2.09 2.10; F 0.58 3.21 2.75; F -1.55 2.18 3.07; F 6.80 3.31 2.63; P 6.19 4.66 2.11; F 6.78 5.61 3.23; F 4.75 4.49 2.74; F 4.54 7.43 3.19; P 5.42 8.21 2.16; F 4.82 9.64 2.35; F 6.73 8.37 2.99; F 9.43 7.14 2.63; P 10.29 5.97 1.90; F 11.48 5.91 2.95; F 9.35 4.83 2.58"}}, {"copies": 6, "per_nm²": 5.2, "each_further_copy_eV": {"rev-vdW-DF2": 0.3, "r²SCAN+rVV10": -0.2, "optB88-vdW": 0.24, "RPBE": 1.43, "signs": "differ"}, "mean_of_all_copies_eV": {"rev-vdW-DF2": -0.49, "r²SCAN+rVV10": -0.82, "optB88-vdW": -0.52, "RPBE": 0.24}, "in_rev-vdW-DF2": {"copies_by_their_bonds": {"P to 1 Si": 3, "P to 1 Ni": 3}, "bonds_to_the_slab_Å": {"P–Ni": "2.10", "P–Si": "2.41"}, "to_the_nearest_other_copy_Å": "2.67", "mean_bader_charge_e": -0.1, "work_function_eV": 4.66, "largest_move_of_a_slab_atom_Å": 0.29, "the_last_copy_is_bonded": "P to 1 Ni", "the_last_copy's_wavenumbers_cm-1": "94 98 125 171 182 192 351 363 480 797 801 814", "structure_Å": "F -0.68 5.11 3.04; P -1.93 4.95 2.11; F -2.58 6.36 2.32; F -2.81 4.10 3.09; F 6.24 8.28 3.05; P 5.00 8.11 2.11; F 4.34 9.52 2.32; F 4.11 7.26 3.09; F 4.60 1.95 3.05; P 3.35 1.79 2.11; F 2.70 3.20 2.32; F 2.47 0.94 3.09; F 1.56 6.52 2.65; P 1.04 7.91 2.11; F -0.35 7.89 2.87; F 1.80 8.83 3.15; F 12.13 0.20 2.65; P 11.61 1.58 2.10; F 10.22 1.57 2.87; F 12.36 2.51 3.14; F 6.85 3.36 2.65; P 6.33 4.75 2.11; F 4.94 4.73 2.87; F 7.08 5.67 3.15"}}, {"copies": 7, "per_nm²": 6.0, "mean_of_all_copies_eV": {"rev-vdW-DF2": -0.26, "r²SCAN+rVV10": -0.57, "optB88-vdW": -0.31, "RPBE": 0.57}, "in_rev-vdW-DF2": {"copies_by_their_bonds": {"P to 1 Ni": 3, "P to 2 Si": 3, "P to 1 Si": 1}, "bonds_to_the_slab_Å": {"P–Ni": "2.14 to 2.16", "P–Si": "2.38 to 2.67"}, "to_the_nearest_other_copy_Å": "2.48 to 2.61", "mean_bader_charge_e": -0.17, "work_function_eV": 5.48, "largest_move_of_a_slab_atom_Å": 1.17, "the_last_copy_is_bonded": "P to 2 Si", "the_last_copy's_wavenumbers_cm-1": "91 124 128 141 164 173 321 394 467 758 767 808", "structure_Å": "F 6.47 9.39 2.59; P 5.52 8.19 2.28; F 5.40 7.59 3.72; F 4.15 8.97 2.24; F 5.81 3.70 3.66; P 5.88 2.40 2.78; F 6.93 1.62 3.65; F 4.58 1.72 3.36; F 0.62 3.73 2.53; P 0.34 2.27 2.01; F 1.80 1.70 2.19; F -0.30 1.69 3.31; F 0.32 6.81 2.69; P 0.69 8.24 2.16; F -0.49 9.02 2.82; F 1.79 8.60 3.21; F 9.16 8.82 2.26; P 9.11 7.36 1.62; F 7.72 7.05 2.50; F 9.98 6.60 2.71; F 2.70 6.13 2.73; P 3.41 5.21 1.60; F 4.87 5.62 2.16; F 3.17 3.91 2.51; F 9.20 2.28 2.37; P 9.37 3.81 1.96; F 8.13 4.46 2.71; F 10.37 4.11 3.16"}}], "denser_layers": "With 8 copies PET-MAD's relaxations left no such layer: a copy rose out of contact with the slab (22 starts); a copy broke up (7 starts); two copies came within bonding distance (3 starts). DFT didn't try that count. Beyond 6 in the cell further copies are unbound against PF3(g) in every method, so those rows are forced packings. A real layer may saturate well before that, or take up more by rebuilding the face further.", "lower_structures": ["In rev-vdW-DF2, with 7 in the cell, a start in which a copy rose out of contact with the slab ended 1.58 eV a cell lower, so that layer is at best metastable."], "whether_the_methods_agree_on_further_copies": {"margin_eV": 0.05, "on_each_member's_sign": {"agree": 3, "disagree": 3}, "on_each_pair's_order": {"agree": 12, "disagree": 0, "too_close_to_tell": 3}}, "doubts": ["Some of these results are doubtful; see the notes after them."], "notes_on_the_results": {"doubts": ["With 7 in the cell, atoms of the slab move by up to 1.2 Å, which the listed structures don't show. So those energies include a lifting of atoms or a rebuilding of the face, which wasn't searched for itself. They can lie several eV a cell above the lowest, so no further copy's energy is listed between such a row and the next."]}, "run_times": ["a search for a fragment's layers with the learned potential PET-MAD (126 atoms): 3,081 s on 16 vCPUs (AMD EPYC).", "anneals by molecular dynamics, and relaxations with a learned potential, and not DFT, 7 runs (94 to 118 atoms): 28 to 126 s each on one shared H100.", "relaxations with a learned potential, and not DFT, 7 runs (94 to 118 atoms): 2 to 3 s each on one shared H100.", "rev-vdW-DF2 relaxation of a slab in our DFT code, 31 runs (90 to 118 atoms): 40 to 598 s each on 16 vCPUs (AMD EPYC).", "rev-vdW-DF2 single point on a slab in our DFT code, with a search for lower electronic states, 9 runs (90 to 118 atoms): 27 to 478 s each on 16 vCPUs (AMD EPYC).", "r²SCAN+rVV10 single point on a slab in our DFT code, with a search for lower electronic states, 8 runs (90 to 118 atoms): 126 to 263 s each on 16 vCPUs (AMD EPYC).", "optB88-vdW single point on a slab in our DFT code, with a search for lower electronic states, 8 runs (90 to 118 atoms): 44 to 81 s each on 16 vCPUs (AMD EPYC).", "RPBE single point on a slab in our DFT code, with a search for lower electronic states, 8 runs (90 to 118 atoms): 29 to 64 s each on 16 vCPUs (AMD EPYC).", "rev-vdW-DF2 force constants of an adsorbate by finite differences in our DFT code, 7 runs (94 to 118 atoms): 435 to 586 s each on 16 vCPUs (AMD EPYC)."]}